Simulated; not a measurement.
{"what": "Modifying a surface, as before an etch: added HCl, on bare bixbyite Y₂O₃(111)", "coverage": "3 HCl molecules in the cell, which is 1.5 per nm², or 3 for each (1×1) cell of the unreconstructed face", "series": "The coverage changes, through 1, 3, 6, 9, 12 and 18 in the cell.", "method": "Plane-wave PAW DFT in our DFT code, with a smooth cutoff centred on 570 eV, a Γ-centred 2×2 mesh, a dipole correction, and Gaussian smearing of 0.02 eV, extrapolated to zero. Slabs and gases were relaxed in r²SCAN+rVV10. RPBE, rev-vdW-DF2 and HSE06 are single points on the r²SCAN+rVV10 structures and lattice, and of those only rev-vdW-DF2 has dispersion. The cell keeps the untreated lattice, so a modified layer can be strained. Energies have no zero-point, thermal or spin–orbit terms, and none is a barrier. Each slab's energy had a search for lower electronic states, spin-polarised ones included (a lighter one in HSE06). Each gas is the lowest of a few shapes, in each functional's own lowest spin, which needn't be the measured ground state.", "starting_surface": "Y₄₈O₇₂, over 194.0 Å². The slab was cut from the bulk crystal, with 3 trilayers, of which the lowest is held. Its back is bare and relaxed.", "search": "Basin hopping with short anneals, on the learned potentials PET-MAD-XS and PET-MAD-S (1.6), which have no spin, tried 6,940 structures, with the added atoms on the surface, in its bonds and beneath it. The lowest structures with other added elements were also tried here, first on a learned potential. The surface's own atoms could move, but none was added or lost. A structure didn't count if a molecule had come off (but for a hydride that hydrogen bonds hold), if two like added atoms had bonded, if one lay among the held atoms, or if it stood over 6 Å above the starting top. DFT calculated 16 of them and relaxed 13, with PET-MAD-S choosing the optimiser's steps. The lowest in this cell needn't be the real surface's form, nor one that it can reach.", "known_errors": "This surface's values haven't been checked against measurements. On elemental metals, r²SCAN+rVV10 overbound 14 measured adatoms by a mean 12% of their bonds (0.41 eV), and RPBE erred by 5%. Against nine measured enthalpies of reactions among main-group gases, the bare electronic energies were off by a mean 2% (0.16 eV) in r²SCAN+rVV10, 8% in RPBE, 5% in rev-vdW-DF2 and 2% in HSE06. Against four of tungsten's fluorides, which also lack spin–orbit coupling, r²SCAN+rVV10 overbound by a mean 7% (0.9 eV). Removal energies haven't been checked against measurements, and aren't etch rates. They can jump by several eV between coverages, with how well the hole heals. Of about 1,600 whose remaining atoms another calculation also reached, a fifth were over 10% lower with the rest in its lowest known form. RPBE's removal energies can be far below the others'. In one test each on Si, TiN and HfO₂, relaxing the slabs in RPBE at its own volume raised them by 1, 5 and 19% (up to 0.65 eV), which closed under a fifth of that difference. A second search, twice as hard and from another seed, ended over 0.05 eV a cell above or below the first in 3 of 78 plain overlayers, and in 33 of 76 rebuilt layers. Those 33 differed by a median 3% of the mean reaction energy (0.04 eV), and four by over 10%. On the same structures and one k-point, VASP differed from our DFT code by a mean 0.7% in both 173 reaction energies (0.01 eV) and 100 removal energies (0.03 eV).", "lowest_structure_in_r²SCAN+rVV10": "The added atoms lie on the surface, and break none of its back bonds. Still whole: 0 of the 3 HCl.", "reaction_energies_eV (negative is downhill)": [{"reaction": "HCl(g) → HCl(surface, split or whole)", "mean_from_the_starting_surface": {"r²SCAN+rVV10": -3.4, "RPBE": -2.61, "rev-vdW-DF2": -3.08, "HSE06": -3.1}, "methods_on_its_sign": "they agree", "mean_from_1_to_3_in_the_cell": {"r²SCAN+rVV10": -3.33, "RPBE": -2.56, "rev-vdW-DF2": -3.02, "HSE06": -3.04}}], "taking_off_an_atom": {"about": "The energy to take one atom of the surface into the gas, alone or with ligands from within 5 Å. PET-MAD-S ranked up to 12 unlike atoms that have enough within that reach, mostly with only their own and the nearest others, and DFT relaxed what the easiest of those left behind. That had no further search, so each value is an upper bound on its reaction's energy in this cell. A lone atom was taken from a modified site. Bonds and moves are net changes, since a like atom can drop into the hole. Only these products were tried.", "from_this_surface": [{"leaves_as": "H₂O(g)", "its_unpaired_electrons_in_r²SCAN+rVV10": 0, "energy_eV": {"r²SCAN+rVV10": 3.49, "RPBE": 2.69, "rev-vdW-DF2": 3.21, "HSE06": 3.18}, "methods_on_the_sign": "they agree", "bonds_cut": {"Y–O": 3, "O–H": 1}, "its_ligands": "It had 1 of its 2 ligands, and took 1 from other atoms.", "atoms_tried": 3, "largest_move_of_the_rest_Å": 0.23}]}, "the_modified_layer": {"about": "All in r²SCAN+rVV10, as means over each group. For the surface's own atoms, two numbers are the values before and after the modification. Bonds are judged by distance. A back bond joins two of the starting surface's atoms, other than H and terminal groups, and counts as broken once it's 25% longer or another atom has gone into it. ICOHP (more negative for a stronger covalent bond, and not a bond energy) and the bond order ICOBI come from our DFT code's own, still provisional projection, and compare only between bonds of the same elements. Bader's charges are left out where their basins are in doubt. Löwdin's depend on the projection, and show only trends. An H on an anion can lie near enough to Y to count as bonded to it, here and in the removals, which is only a contact.", "added_atoms": [{"atoms": "3 Cl, bonded to 3 Y", "height_over_those_Å": 1.87, "Bader_charge_e": -0.82, "Löwdin_charge_e": -0.43, "Cl–Y": {"length_Å": 2.936, "range_Å": [2.8, 3.07], "ICOHP_eV": -1.99, "ICOBI": 0.29}}, {"atoms": "3 H, bonded to 1 O", "height_over_those_Å": 0.95, "Bader_charge_e": 0.57, "Löwdin_charge_e": 0.4, "H–O": {"length_Å": 0.961, "ICOHP_eV": -9.36, "ICOBI": 0.82}}], "lowest_and_highest_added_atom_over_the_starting_top_Å": [0.89, 1.14], "mean_distance_to_the_nearest_like_added_atom_Å": {"H": 3.66, "Cl": 6.64}, "the_surface's_atoms": [{"atoms": "3 O, bonded to 1 H of the added atoms", "rise_Å": 0.2, "Bader_charge_e": [-1.44, -1.36], "change_of_Löwdin_charge_e": -0.02, "back_bonds_an_atom": {"before": 3.0, "kept": 3.0}, "kept_back_bonds": {"to": "Y", "length_Å": [2.198, 2.418], "ICOHP_eV": [-4.43, -2.64], "ICOBI": [0.621, 0.32]}}, {"atoms": "9 Y, bonded to 1 Cl of the added atoms", "rise_Å": 0.08, "Bader_charge_e": [2.18, 2.22], "change_of_Löwdin_charge_e": 0.0, "back_bonds_an_atom": {"before": 5.0, "kept": 5.0}, "kept_back_bonds": {"to": "O", "length_Å": [2.231, 2.266], "ICOHP_eV": [-4.04, -3.72], "ICOBI": [0.555, 0.499]}}], "broken_back_bonds_in_the_cell": 0}, "levels_eV": {"about": "The edges are the highest filled and lowest empty levels on the mesh, from the vacuum over the top face. The whole slab's are often states of its untreated back, so the upper half's take only levels with a third or more of their weight above about the starting slab's middle, and can jump by 1 eV or more as a level crosses that share. They are a thin slab's, which may be surface states, and aren't the bulk's ionisation energy or electron affinity.", "edges": {"r²SCAN+rVV10": {"before": {"whole_slab": [-5.7, -2.19], "upper_half": [-5.7, -2.19]}, "after": {"whole_slab": [-5.88, -2.34], "upper_half": [-6.17, -1.71]}}, "HSE06": {"before": {"whole_slab": [-6.37, -1.99], "upper_half": [-6.37, -1.99]}, "after": {"whole_slab": [-6.56, -2.17], "upper_half": [-6.87, -1.53]}}}, "rise_of_the_vacuum_level_over_the_held_atoms'_potential": {"r²SCAN+rVV10": 0.2, "RPBE": 0.23, "rev-vdW-DF2": 0.16, "HSE06": 0.21}}, "other_structures": {"others_that_r²SCAN+rVV10_relaxed_to_within_0.01_to_0.2_eV_a_cell": 2, "some_with_other_sites_or_bonds (which needn't be the next lowest)": [{"r²SCAN+rVV10_energy_above_this_one_eV_a_cell": 0.4, "added_atoms": "3 Cl bonded to 3 Y; 3 H bonded to 1 O. Broken bonds of the surface's own: 2. New ones: 1."}]}, "structure": {"about": "Relaxed in r²SCAN+rVV10, in Cartesian Å, and without its 62 deepest atoms.", "cell": [[14.966, 0.0, 0.0], [-7.483, 12.961, 0.0], [0.0, 0.0, 28.0]], "added": ["H -5.57 12.07 11.18", "H -0.19 2.10 11.18", "H 5.75 11.75 11.18", "Cl -3.83 8.80 10.92", "Cl 2.05 11.88 10.92", "Cl 1.77 5.24 10.92"], "others": ["O -0.04 2.02 10.23", "O -5.72 11.99 10.23", "O 5.75 11.92 10.23", "O 3.82 1.96 9.72", "O 7.26 8.67 9.72", "O 11.35 2.33 9.72", "O 5.73 5.51 9.55", "O 9.38 5.24 9.55", "O 7.33 2.21 9.55", "O 4.03 8.57 9.53", "O -1.96 12.17 9.53", "O -2.08 5.18 9.53", "Y 1.95 3.02 9.22", "Y 9.12 9.76 9.22", "Y 11.37 0.18 9.22", "Y 7.65 6.57 9.19", "Y 9.35 3.05 9.19", "Y 5.44 3.34 9.19", "Y 0.02 12.95 9.09", "Y -3.74 6.51 9.09", "Y 3.71 6.47 9.09", "Y 7.48 12.96 9.00", "Y -3.88 12.88 8.91", "Y 5.61 9.87 8.91", "Y -1.74 3.16 8.91", "Y -0.25 6.26 8.85", "Y -1.94 10.04 8.85", "Y 2.18 9.61 8.85", "O -1.87 7.82 8.57", "O 0.22 10.67 8.57", "O 1.64 7.43 8.57", "O 3.41 4.32 8.30", "O 9.51 7.84 8.30", "O 9.51 0.80 8.30", "O 3.76 11.14 8.23", "O -4.05 10.65 8.23", "O 0.28 4.13 8.23", "O 1.64 1.08 8.03", "O 7.59 10.99 8.03", "O 13.20 0.88 8.03", "O 7.39 6.34 7.03", "O 5.77 3.23 7.03", "O 9.27 3.38 7.03", "O 3.96 6.72 6.85", "O 11.32 6.17 6.85", "O 7.16 0.06 6.85", "O 5.49 9.46 6.69", "O 4.02 0.03 6.69", "O 12.93 3.47 6.69", "O -0.26 6.47 6.62", "O -1.75 9.95 6.62", "O 2.00 9.50 6.62", "Y 0.27 10.92 6.23", "Y 1.83 7.27 6.23", "Y -2.11 7.73 6.23", "Y 9.39 7.29 6.19", "Y 3.95 4.49 6.19", "Y 9.09 1.18 6.19"]}, "beyond_DFT": {"method": "The RPA is exact exchange and the random-phase approximation's correlation on PBEsol's orbitals, in our DFT code, as single points without spin on the r²SCAN+rVV10 structures, and rSE adds renormalised single excitations. The slabs have one shifted k-point, or 2×2 where that needed a large correction, and 10 Å or more of vacuum, and the response a cutoff of 200 eV, with our DFT code's own corrections for the mesh and that cutoff. A 2×2 mesh moved three such energies by at most 2%, and six with large corrections by 1 to 22% (about 0.02 eV at most). 400 eV moved three on Si(100) by about 1%. These values haven't been checked against measurements.", "k_mesh": "1×1", "reaction": "HCl(g) → HCl(surface, split or whole)", "mean_from_the_starting_surface_eV": {"RPA": -3.23, "RPA+rSE": -3.17}, "doubts": ["rSE may overbind on a metal with an empty d shell: against 13 measured adsorptions on TiO₂ it did so by a mean 29% (0.23 eV), where the plain RPA erred by 8%."]}, "run_times": ["r²SCAN+rVV10 relaxation of the starting surface in our DFT code, with other functionals' single points (120 atoms): 1,367 s on 16 vCPUs (Intel Xeon).", "r²SCAN+rVV10 relaxations of a gas in our DFT code, with other functionals' single points, 2 runs (2 to 3 atoms): 291 to 800 s each on 8 vCPUs (AMD EPYC).", "relaxations with the treatment undone, on the learned potential PET-MAD-S (1.6): 32 s on 16 vCPUs (AMD EPYC 9755).", "HSE06 single points in our DFT code, from r²SCAN+rVV10's states (120 atoms): 60 s on one H200.", "basin hopping on the learned potentials PET-MAD-XS and PET-MAD-S (1.6), 2 runs (126 atoms): 1,485 to 1,551 s each on 16 vCPUs (Intel Xeon).", "r²SCAN+rVV10 relaxations of a coverage's candidates in our DFT code, with other functionals' single points (126 atoms): 2,494 s on 16 vCPUs (AMD EPYC).", "relaxations with a learned potential, and not DFT (126 atoms): 1 s on one shared H100.", "r²SCAN+rVV10 relaxations of the surfaces that products leave behind, in our DFT code, with other functionals' single points (123 atoms): 887 s on 16 vCPUs (AMD EPYC).", "HSE06 single points in our DFT code, from r²SCAN+rVV10's states (126 atoms): 3,267 s on 32 vCPUs (AMD EPYC).", "the RPA on PBEsol's orbitals, in our DFT code, 3 runs (2 to 126 atoms): 12 to 110 s each on one H100."]}